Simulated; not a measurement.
{"formula": "Ba4Bi2P", "space_group": "C2/m", "property": "magnetic ground state among collinear orders", "method": {"name": "r²SCAN+rVV10", "program": "dft", "known_error": "On insulators without a U in our tests, it told rightly whether a magnet has a net moment or is an antiferromagnet in 124 of 135, missed measured ordered moments by 0.4 μB on average, and gave an order to 9 of 22 that really have none. Its competing phases and elements may have used any of our builds. Put on one zero, their energies agreed within 0.13 meV per atom in nine of ten, but about one magnetic run in fifty ended in another state."}, "notes": ["The moments are spins alone, and a site's is that within a sphere whose radius is about 0.4 of its atom's shortest bond.", "The ground state leaves out spin–orbit coupling, which may narrow or close its gap.", "Without spin–orbit coupling, the gap in r²SCAN+rVV10 of a compound of Pb, Bi or Po can be far wider than the real one, as it is in PbTe and Bi₂Te₃."], "caution": "Some of these results are doubtful; see the notes after them.", "values": {"magnetic_order": "antiferromagnetic", "kind_of_order_is_decided_in_this_method": true, "net_moment_μB_per_formula_unit": 0.0, "site_moments_μB": {"Bi": [0.16, -0.16]}, "list_of_orders": [{"order": "the ground state's order (spins opposed in all of the Bi–Bi pairs at 5.62 Å and none at 6.23 Å)", "energy_meV_per_magnetic_atom": -14.0}, {"order": "spins opposed in none of the Bi–Bi pairs at 5.62 Å and all at 6.23 Å", "energy_meV_per_magnetic_atom": -13.3}, {"order": "parallel spins (0.1 μB on Bi)", "energy_meV_per_magnetic_atom": -4.0}, {"order": "no moments", "energy_meV_per_magnetic_atom": 0}]}, "structure": {"cell": {"a": 12.986, "b": 5.041, "c": 9.611, "beta": 116.98}, "sites": [["Ba", "4i", 0.0763, 0, 0.3646], ["Ba", "4i", 0.3288, 0, 0.9338], ["Bi", "4i", 0.3544, 0, 0.3337], ["P", "2a", 0, 0, 0]], "relaxed_in": "r²SCAN+rVV10", "starting_structure": "a calculated one from the Alexandria database"}, "ground_state": {"method": "r²SCAN+rVV10", "program": "dft", "energy_above_hull_meV_per_atom": 77}, "notes_on_the_results": {"notes": ["By their coarse meshes of k-points, the list's energies can be several meV off.", "Spins are parallel out to 5.04 Å, and opposed in all of the Bi–Bi pairs at 5.64 Å and in none at 6.25 Å.", "This is the lowest state found from 11 collinear starts. The list's distances and energies, per Bi, are from rougher runs with fewer k-points, on the structure relaxed from parallel spins. With the two compared states relaxed and with the full k-points, this state lies 11.6 meV per Bi below the state without moments.", "Its bands and formation energy have no values with spin–orbit coupling, since the further runs for that didn't find the crystal's gap again, even without the coupling."]}}